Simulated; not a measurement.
{"formula": "HfZr2Se6", "space_group": "P-3m1", "property": "electric field gradients and quadrupole couplings", "method": {"name": "r²SCAN+rVV10", "program": "dft", "known_error": "In our tests on 74 crystals, 83 quadrupole couplings of various elements lay typically 10% from the measured ones, and within 25% four times in five, though small ones can be far off."}, "notes": ["The gradients are for atoms at rest. Vzz is the tensor's principal value of largest size. A coupling is the size of eQVzz/h, for the isotope's tabulated quadrupole moment Q (Stone, IAEA, INDC(NDS)-0833, 2021). A site's number counts its element's sites in the structure's order.", "Spin–orbit coupling is left out, which can move the gradients at and beside Hf. In our tests it moved some heavy elements' by next to nothing, and Bi's in Bi₂Se₃ by over half.", "The remaining notes are on the crystal's structure and ground state.", "With spin–orbit coupling a gap in r²SCAN+rVV10 is usually too narrow, so it needn't be nearer the real one than the gap without."], "caution": "The crystal's structure or ground state is in some doubt; see the notes after the results.", "values": {"sites": {"Hf": {"Vzz_1e21_V_per_m2": -4.53, "asymmetry": 0.0, "Vzz_axis": "along c", "isotope": "177Hf", "quadrupole_coupling_size_MHz": 369, "highest_NQR_line_MHz": 79.1}, "Zr": {"Vzz_1e21_V_per_m2": -2.35, "asymmetry": 0.0, "isotope": "91Zr", "quadrupole_coupling_size_MHz": 9.98, "highest_NQR_line_MHz": 2.99}, "Se1": {"Vzz_1e21_V_per_m2": -0.65, "asymmetry": 0.0}, "Se2": {"Vzz_1e21_V_per_m2": 0.27, "asymmetry": 0.0}, "Se3": {"Vzz_1e21_V_per_m2": 0.125, "asymmetry": 0.0}}}, "structure": {"cell": {"a": 3.776, "c": 18.574}, "sites": [["Hf", "1a", 0, 0, 0], ["Zr", "2c", 0, 0, 0.3333], ["Se", "2d", "1/3", "2/3", 0.0834], ["Se", "2d", "1/3", "2/3", 0.418], ["Se", "2d", "1/3", "2/3", 0.7515]], "relaxed_in": "r²SCAN+rVV10", "starting_structure": "a calculated one, made by putting other elements into a structure from the Materials Project or the Crystallography Open Database and relaxing it with the learned potential PET-OMat"}, "ground_state": {"method": "r²SCAN+rVV10", "program": "dft", "energy_above_hull_meV_per_atom": 1, "magnetic_order": "none"}, "notes_on_the_results": {"notes": ["The remaining notes are on the crystal's structure and ground state.", "The crystal's relaxation moved far from the starting structure.", "At its size, the gap in r²SCAN+rVV10 is typically 20 to 40% too narrow, by our tests, and can be under half the real one."]}, "run_times": {"this_property": ["r²SCAN+rVV10 single point with electric field gradients (9 atoms, 200 k-points): 19 s on 4 vCPUs (AMD EPYC)."]}}